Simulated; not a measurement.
{"formula": "Sc3Ir3Ge2B", "space_group": "P-62m", "property": "plasma frequency and Fermi velocity", "method": {"name": "r²SCAN", "program": "The DFT code and BoltzTraP2 26.3.1", "known_error": "In our tests on 28 metals, its plasma frequencies missed the measured ones by 13% in the median and were mostly too high, most of all in the magnets Fe and FeSn, at 1.7 and 2.6 times the measured."}, "notes": ["BoltzTraP2 interpolated the bands from 140 irreducible k-points. The sums over the Fermi surface are at 300 K, without spin–orbit coupling. The plasma frequency is Drude's, unscreened. All electrons are taken to have one mean free path λ, which isn't calculated. Correlations that make electrons heavier are left out."], "caution": "Some of these results are doubtful; see the notes after them.", "structure": {"cell": {"a": 6.654, "c": 3.546}, "sites": [["Sc", "3f", 0.3901, 0, 0], ["Ir", "3g", 0.767, 0, 0.5], ["Ge", "2d", "1/3", "2/3", 0.5], ["B", "1a", 0, 0, 0]], "relaxed_in": "r²SCAN", "starting_structure": "a calculated one, made by putting other elements into a structure from the Materials Project or the Crystallography Open Database and relaxing it with the learned potential PET-OMat"}, "values": {"plasma_frequency_eV": 4.98, "rms_fermi_velocity_1e5_m_per_s": 6.91, "resistivity_times_mean_free_path_1e-16_ohm_m2": 14.6, "lowest_plasma_frequency_eV": 1.73, "highest_plasma_frequency_eV": 8.27, "resistivity_times_mean_free_path_along_best_axis_1e-16_ohm_m2": 5.55, "resistivity_times_mean_free_path_along_worst_axis_1e-16_ohm_m2": 78.5}, "ground_state": {"method": "r²SCAN", "program": "dft", "energy_above_hull_meV_per_atom": 34, "magnetic_order": "none"}, "notes_on_the_results": {"notes": ["The plasma frequency is 1.73 eV in the ab plane and 8.27 along c, with a root mean square of 4.98. On their own k-mesh, these sums have 0.30 states per eV and atom at the Fermi level.", "The resistivity times λ is 78.5 × 10⁻¹⁶ Ω m² in the ab plane and 5.55 along c, with a harmonic mean of 14.6.", "Its free electrons move almost only along one direction. Such a metal often opens a gap by a Peierls distortion, which needs a larger cell or less symmetry than the relaxation allows."]}, "run_times": {"this_property": ["r²SCAN single point with band energies, 2 runs (9 atoms, 396 k-points): 21 s (bands at 56 k-points) and 28 s (bands at 140 k-points) on 4 vCPUs (AMD EPYC).", "r²SCAN single point with band energies (9 atoms, 396 k-points, bands at 320 k-points): 18 s on 16 vCPUs (AMD EPYC).", "BoltzTraP2, band interpolation and Boltzmann transport, 2 runs (9 atoms, 5 bands): 6 s (56 irreducible k-points) and 6 s (140 irreducible k-points) on 4 vCPUs (AMD EPYC).", "Together these used 8.9 vCPU-minutes."]}}